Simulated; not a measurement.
{"conductor": "Cu3Al (space group Pmmn)", "space_group": "Pmmn (59)", "shape": "a free-standing (001) film with both faces ending in Al and Cu that, as cut, lies 0.77 Å above the next layer, of Cu", "atoms_in_the_bare_cut's_repeat": "Al4Cu12", "nominal_thickness_nm_at_r²SCAN's_lattice": 0.89, "series": ["The (001) films of Cu3Al (space group Pmmn) with both faces ending in Al and Cu that, as cut, lies 0.77 Å above the next layer, of Cu"], "about": "The ballistic conductance counts the channels that are open along the current, with the atoms at rest. It's the most that this perfect periodic structure could pass, with ideal contacts, and isn't a resistivity: a real line conducts far less once it's longer than a mean free path, and roughness can scatter its surface's states most.", "method": "Plane-wave PAW DFT in VASP, in r²SCAN, PBEsol and RPBE, at 450 eV, with the datasets Al and Cu, about 15 Å of vacuum and no dipole correction. The structure is r²SCAN's, and in PBEsol and RPBE it's scaled evenly to that method's own bulk volume, without being relaxed again. The self-consistent run, which gives the work function, has a Gaussian smearing of 0.06 eV, and k-points that span 60 Å or more. In its fixed potential we took the bands and their slopes at 843 k-points in r²SCAN, on a mesh that is 3 times as fine near the Fermi level. Our own script then continued each level linearly across its cell of that mesh, found the chemical potential at 300 K, and averaged the number of open channels over the electrons' energies. The bulk's values are calculated likewise, along the same direction. The nominal thickness is that of a layer that holds the conductor's atoms at the bulk's mean volume for an atom. The excess energy is at 0 K, over as much of the bulk crystal as its atoms make. 1 fΩ m² is 10⁻¹⁵ Ω m², and one quantum is 77.5 µS.", "structure_found_by": "It's a flat cut through the crystal. It keeps r²SCAN's bulk lattice along its plane, in the shortest repeat. PBEsol relaxed all its atoms, both as cut and from a shaken start with no symmetry. The shaken one ended no lower, to within 6 meV, so r²SCAN then relaxed the other. Longer repeats and other packings weren't searched, so it needn't be the lowest form, and a real film might reconstruct or break up. r²SCAN's relaxation has 0.1 eV of smearing, and k-points that span 40 Å or more. With those it also tried a start with parallel moments and one with mixed signs. No moment of 0.1 μB stayed that lowers the cell by 3 meV, so the final runs start with no spin.", "tests": "Our sums gave free electrons' exact conductance within 1% in one, two and three dimensions, but they can miscount at a node or a small gap, usually upwards, unless the mesh there is very fine. Several metals' bulk conductances are within about 1% of those that a second code, our DFT code, gave by another method, and CoSi's and CuAl2's within 3%. A finer mesh moved most tested bulks' by at most about 1%. In seven films, of Cu, Ru, Mo, NiAl, MoP, CoSi and NbAs, a cutoff of 600 eV, 5 Å more vacuum, denser k-points or a finer mesh for the bands moved r²SCAN's conductance by at most 1.1%, its excess energy by 0.4% and its work function by 0.03 eV (0.7%). ", "lab_check": "The conductance hasn't been checked against measurements. The work functions missed our check, on 24 clean faces of ten elements, in films of 1.5 nm or more, against Derry, Kern and Worth's recommended values (as arXiv:1902.07811 quotes them). On average r²SCAN's were 0.28 eV (5.9%) off, PBEsol's 0.20 eV (4.2%) and RPBE's 0.41 eV (8.7%), mostly too low, where our mark was 5%. Their changes between faces were 38 to 43% off, against a mark of 35%, though about 89% had the right sign.", "results": {"r²SCAN": {"ballistic_conductance_along": {"[100]": {"in_quanta_of_2e2_over_h_per_nm_of_width": 9.06, "per_area_of_the_cross_section_per_fOhm_m2": 0.785, "the_bulk's_per_fOhm_m2": 1.05, "over_the_bulk's": 0.747, "quanta_with_the_chemical_potential_shifted_by_eV": {"-0.2": 10.2, "-0.1": 9.57, "+0.1": 9.13, "+0.2": 9.29}, "conductivity_over_the_bulk's_if_all_states_had_one_lifetime": 0.717}, "[010]": {"in_quanta_of_2e2_over_h_per_nm_of_width": 9.63, "per_area_of_the_cross_section_per_fOhm_m2": 0.834, "the_bulk's_per_fOhm_m2": 0.942, "over_the_bulk's": 0.885, "quanta_with_the_chemical_potential_shifted_by_eV": {"-0.2": 10.2, "-0.1": 9.69, "+0.1": 9.91, "+0.2": 10.6}, "conductivity_over_the_bulk's_if_all_states_had_one_lifetime": 0.856}}, "density_of_states_at_the_chemical_potential_per_eV_and_atom_of_the_conductor": 0.26, "the_bulk's_density_of_states": 0.305, "work_function_eV": 4.54, "excess_energy_eV_per_atom": 0.246, "excess_energy_per_nominal_surface_J_m2": 1.46}, "PBEsol": {"lengths_scaled_by": 0.998, "ballistic_conductance_along": {"[100]": {"in_quanta_of_2e2_over_h_per_nm_of_width": 9.24, "per_area_of_the_cross_section_per_fOhm_m2": 0.802, "the_bulk's_per_fOhm_m2": 1.06, "over_the_bulk's": 0.76, "quanta_with_the_chemical_potential_shifted_by_eV": {"-0.2": 10.5, "-0.1": 9.76, "+0.1": 9.35, "+0.2": 9.51}, "conductivity_over_the_bulk's_if_all_states_had_one_lifetime": 0.724}, "[010]": {"in_quanta_of_2e2_over_h_per_nm_of_width": 9.62, "per_area_of_the_cross_section_per_fOhm_m2": 0.835, "the_bulk's_per_fOhm_m2": 0.96, "over_the_bulk's": 0.869, "quanta_with_the_chemical_potential_shifted_by_eV": {"-0.2": 10.7, "-0.1": 9.85, "+0.1": 10.0, "+0.2": 10.8}, "conductivity_over_the_bulk's_if_all_states_had_one_lifetime": 0.841}}, "density_of_states_at_the_chemical_potential_per_eV_and_atom_of_the_conductor": 0.273, "the_bulk's_density_of_states": 0.322, "work_function_eV": 4.55, "excess_energy_eV_per_atom": 0.256, "excess_energy_per_nominal_surface_J_m2": 1.53}, "RPBE": {"lengths_scaled_by": 1.0232, "ballistic_conductance_along": {"[100]": {"in_quanta_of_2e2_over_h_per_nm_of_width": 9.06, "per_area_of_the_cross_section_per_fOhm_m2": 0.767, "the_bulk's_per_fOhm_m2": 1.01, "over_the_bulk's": 0.757, "quanta_with_the_chemical_potential_shifted_by_eV": {"-0.2": 10.2, "-0.1": 9.67, "+0.1": 8.94, "+0.2": 8.92}, "conductivity_over_the_bulk's_if_all_states_had_one_lifetime": 0.71}, "[010]": {"in_quanta_of_2e2_over_h_per_nm_of_width": 9.37, "per_area_of_the_cross_section_per_fOhm_m2": 0.793, "the_bulk's_per_fOhm_m2": 0.953, "over_the_bulk's": 0.832, "quanta_with_the_chemical_potential_shifted_by_eV": {"-0.2": 10.2, "-0.1": 9.46, "+0.1": 9.56, "+0.2": 10.0}, "conductivity_over_the_bulk's_if_all_states_had_one_lifetime": 0.785}}, "density_of_states_at_the_chemical_potential_per_eV_and_atom_of_the_conductor": 0.298, "the_bulk's_density_of_states": 0.336, "work_function_eV": 4.34, "excess_energy_eV_per_atom": 0.195, "excess_energy_per_nominal_surface_J_m2": 1.11}}, "agreement_on_the_conductance_per_area": {"[100]": {"range_across_methods_as_percent_of_their_mean": 4, "it_is": "below the bulk's in every method"}, "[010]": {"range_across_methods_as_percent_of_their_mean": 5, "it_is": "below the bulk's in every method"}}, "inside_the_film": {"about": "In r²SCAN. The shares of the conductance along [100] weigh each state by its projections on the atoms' spheres, which favour d orbitals.", "layers": 8, "spacings_of_the_top_layers_in_the_bulk_and_here_A": [[0.759, 0.593], [1.469, 1.572], [0.759, 0.686]], "percent_of_the_conductance_by_layer_from_the_top": [["AlCu", 10.0], ["Cu2", 15.9], ["Cu2", 14.2], ["AlCu", 9.8], ["AlCu", 9.8], ["Cu2", 14.2], ["Cu2", 15.9], ["AlCu", 10.0]]}, "structure_in_r²SCAN": {"repeat_A": [[4.1885, 0.0, 0.0], [0.0, 5.1371, 0.0]], "currents'_directions": {"[100]": [1.0, 0.0, 0.0], "[010]": [0.0, 1.0, 0.0]}, "atoms_A": [["Al", 4.188, 5.137, 7.609], ["Cu", 4.188, 2.569, 7.645], ["Cu", 2.094, 3.857, 8.22], ["Cu", 2.094, 6.417, 8.22], ["Cu", 4.188, 3.85, 9.792], ["Cu", 4.188, 6.425, 9.792], ["Cu", 2.094, 5.137, 10.469], ["Al", 2.094, 2.569, 10.486], ["Al", 4.188, 5.137, 12.014], ["Cu", 4.188, 2.569, 12.031], ["Cu", 2.094, 3.856, 12.708], ["Cu", 2.094, 6.418, 12.708], ["Cu", 4.188, 3.849, 14.28], ["Cu", 4.188, 6.426, 14.28], ["Cu", 2.094, 5.137, 14.855], ["Al", 2.094, 2.569, 14.891]]}, "run_times": ["r²SCAN relaxation of a bulk crystal, in VASP, 2 runs (8 atoms): 101 to 342 s each on 16 vCPUs (AMD EPYC, Intel Xeon).", "r²SCAN bands of a bulk crystal, in VASP (8 atoms): 1,508 s on 32 vCPUs (AMD EPYC).", "PBEsol relaxation of a bulk crystal, in VASP, 2 runs (8 atoms): 50 to 283 s each on 16 vCPUs (AMD EPYC).", "PBEsol bands of a bulk crystal, in VASP (8 atoms): 558 s on 32 vCPUs (AMD EPYC).", "RPBE relaxation of a bulk crystal, in VASP, 2 runs (8 atoms): 68 to 241 s each on 16 vCPUs (AMD EPYC).", "RPBE bands of a bulk crystal, in VASP (8 atoms): 674 s on 32 vCPUs (AMD EPYC).", "PBEsol relaxation of a film, in VASP, 2 runs (16 atoms): 206 to 865 s each on 16 vCPUs (AMD EPYC).", "r²SCAN relaxation of a film, in VASP (16 atoms): 544 s on 16 vCPUs (AMD EPYC).", "r²SCAN single point of a film, in VASP, 2 runs (16 atoms): 487 to 626 s each on 16 vCPUs (AMD EPYC).", "r²SCAN bands of a film, in VASP (16 atoms): 16,459 s on 16 vCPUs (AMD EPYC).", "r²SCAN single point of a bulk crystal, in VASP (8 atoms): 736 s on 16 vCPUs (AMD EPYC).", "PBEsol bands of a film, in VASP (16 atoms): 3,476 s on 16 vCPUs (AMD EPYC).", "PBEsol single point of a bulk crystal, in VASP (8 atoms): 181 s on 16 vCPUs (Intel Xeon).", "RPBE bands of a film, in VASP (16 atoms): 5,522 s on 16 vCPUs (AMD EPYC).", "RPBE single point of a bulk crystal, in VASP (8 atoms): 249 s on 16 vCPUs (AMD EPYC)."]}